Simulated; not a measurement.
{"material": "amorphous Hf₅₀Y₂₈Ti₁₄Zr₈ oxide", "family": "amorphous high-κ oxides", "design": {"base": "Hf", "second": "Ti", "second_percent": 14, "third": "Zr", "third_percent": 8, "fourth": "Y", "fourth_percent": 28, "nitrogen": 0}, "nominal_atomic_percent": {"Hf": 17.48, "O": 65.03, "Ti": 4.9, "Y": 9.79, "Zr": 2.8}, "method": "One cell of this glass, which learned potentials quenched from the melt and DFT then relaxed. One cell's values scatter about the glass's. Springs kept the hot anions from pairing. So fast a quench leaves more disorder than a real glass has, and the composition may really crystallise or unmix. VASP then calculated the cells in r²SCAN+rVV10 at one k-point, without spin. A cell counts as relaxed if no force is over 0.15 eV/Å. A learned potential proposes how the ions follow a strain or a field, and directions in which it slides are pinned. That can leave one cell's modulus a fifth too high. The moduli are Voigt's averages, an upper bound. Neighbours are counted within 1.32 times the cation's usual distance to its three nearest anions, and their means are over the cations. The mean bond length averages each kind of bond's median. The formation energy is from the elements' crystals and molecules, whose runs had their own cutoff and k-meshes, with no correction. The electrons' responses are plain r²SCAN's. The spectrum is of independent electrons on a finer mesh, with the empty bands raised by HSE06's shift. Tauc's line is fitted where α is 30,000 to 200,000 per cm, and no gap is given where it ends well below the cells' lowest transitions. The index is at 633 nm, from ε∞ in a finite field, with that spectrum's dispersion.", "check_against_measurements": {"summary": "Against measurements on dense films and bulk glasses of oxides and oxynitrides, this method's mean error, and its root-mean-square error in a change, were: density 1% low and 5% (45 cases); Young's modulus 18% low and 21% (29 cases); index 1% high and 3% (34 cases); dielectric constant κ 3% low and 37% (76 cases); Tauc gap 13% low and 23% (31 cases, and 1 with no value). Over amorphous materials of all sorts, they were 1% high and 2% for 50 bond lengths, and 1% high and 13% for 53 coordination numbers. No formation energy or thermal conductivity was compared.", "properties": {"density": {"bar": "met", "least_change_taken_as_resolved": "12%"}, "Young's modulus": {"bar": "missed, with an error in a change of 21% (23% among films), against a bar of 11% and 64% for predicting no change", "least_change_taken_as_resolved": "26%"}, "refractive index": {"bar": "missed, with an error in a change of 4.1% among films, against a bar of 3.5% and 19% for predicting no change", "least_change_taken_as_resolved": "7%"}, "dielectric constant κ": {"bar": "missed, with an error in a change of 37% (45% among films), against a bar of 15% and 90% for predicting no change", "least_change_taken_as_resolved": "57%"}, "Tauc gap": {"bar": "missed, with an error in a change of 23%, against a bar of 9% and 39% for predicting no change", "least_change_taken_as_resolved": "26%"}, "mean bond length": {"bar": "missed, with an error in a change of 2.7% among films, against a bar of 2% and 22% for predicting no change", "least_change_taken_as_resolved": "4%"}, "mean coordination number": {"bar": "missed, with an error in a change of 13% (15% among films), against a bar of 10% and 69% for predicting no change", "least_change_taken_as_resolved": "17%"}}}, "atoms_in_the_cell": {"Hf": 18, "O": 67, "Ti": 5, "Y": 10, "Zr": 3}, "density_g_per_cm3": 7.325, "youngs_modulus_gpa": 152.969, "mean_coordination": 6.417, "mean_bond_length_angstrom": 2.145, "formation_energy_ev_per_atom": -3.727, "static_dielectric_constant": 19.963, "refractive_index": 2.11, "tauc_gap_ev": 4.421, "bulk_modulus_gpa": 137.125, "shear_modulus_gpa": 58.204, "electronic_dielectric_constant": 4.306, "hse06_gap_between_levels_at_gamma_ev": 4.446, "failures": [], "structure_from_the_learned_potential": {"cubic_cell_side_angstrom": 10.903, "positions_angstrom": {"Hf": [[7.981, 6.086, 5.267], [4.775, 0.263, 4.871], [1.73, 10.029, 7.511], [6.549, 2.911, 6.388], [0.122, 8.183, 5.651], [8.422, 4.473, 2.061], [6.961, 7.773, 0.017], [3.113, 4.504, 6.537], [8.979, 8.421, 8.107], [1.431, 4.732, 0.817], [10.368, 4.909, 8.02], [4.665, 5.073, 0.513], [7.631, 3.414, 9.842], [5.779, 6.304, 8.11], [10.584, 1.979, 1.603], [5.143, 10.403, 0.766], [9.698, 9.563, 2.133], [1.584, 10.181, 3.327]], "O": [[1.105, 10.274, 5.356], [1.542, 6.28, 2.239], [8.173, 1.74, 6.25], [2.683, 1.013, 10.123], [5.494, 8.335, 1.492], [10.033, 0.174, 0.641], [1.871, 8.039, 6.745], [7.759, 9.291, 1.403], [1.718, 0.797, 1.719], [6.438, 1.543, 4.053], [10.468, 7.011, 8.442], [10.622, 1.783, 5.461], [7.185, 4.198, 4.909], [0.654, 2.83, 0.019], [10.649, 2.908, 8.104], [9.795, 7.595, 1.722], [10.889, 8.613, 3.701], [5.652, 3.465, 10.514], [3.522, 5.858, 5.166], [8.938, 4.832, 9.441], [5.247, 0.81, 9.581], [6.849, 0.987, 1.109], [7.474, 7.219, 8.8], [8.986, 8.622, 10.198], [9.256, 5.556, 3.638], [1.913, 9.019, 9.277], [8.798, 3.018, 0.684], [9.403, 4.879, 6.307], [10.539, 0.381, 3.1], [4.348, 1.435, 1.148], [5.583, 1.05, 6.521], [6.67, 4.065, 8.04], [0.414, 6.359, 4.771], [9.043, 7.687, 6.104], [5.536, 6.424, 10.243], [1.336, 5.14, 7.337], [2.816, 0.877, 4.102], [8.369, 9.878, 3.752], [3.174, 3.578, 0.745], [5.676, 9.379, 5.082], [1.89, 1.211, 7.206], [6.224, 9.509, 10.13], [6.19, 6.318, 6.164], [8.245, 1.72, 9.169], [9.462, 2.892, 3.146], [7.801, 5.979, 0.782], [3.842, 5.708, 8.008], [0.966, 9.229, 1.521], [0.469, 0.345, 9.102], [3.255, 3.108, 8.775], [0.707, 5.362, 9.959], [10.547, 9.58, 7.247], [1.245, 3.233, 2.547], [6.917, 6.988, 3.741], [3.002, 8.805, 3.695], [2.955, 6.105, 0.028], [4.962, 8.117, 7.779], [6.487, 3.779, 2.199], [4.266, 2.897, 3.19], [5.247, 10.581, 2.837], [4.708, 3.525, 5.843], [3.623, 10.163, 6.562], [1.864, 3.269, 5.367], [4.505, 5.899, 2.253], [3.35, 9.634, 0.558], [7.983, 10.188, 8.09], [10.391, 5.112, 1.482]], "Ti": [[1.5, 1.468, 5.48], [10.795, 6.645, 2.941], [2.872, 2.289, 2.231], [4.228, 2.164, 10.093], [5.896, 1.996, 2.326]], "Y": [[9.636, 0.956, 7.584], [2.059, 6.775, 8.804], [5.656, 10.201, 7.942], [9.791, 6.509, 10.662], [10.748, 4.049, 4.746], [3.96, 7.98, 5.768], [8.109, 10.819, 10.421], [8.697, 1.114, 4.282], [5.203, 4.864, 4.053], [3.236, 7.716, 1.768]], "Zr": [[6.639, 8.909, 3.257], [1.401, 2.271, 9.085], [1.486, 10.389, 10.811]]}}, "structure_relaxed_by_dft": {"cubic_cell_side_angstrom": 10.884, "positions_angstrom": {"Hf": [[7.967, 6.077, 5.26], [4.762, 0.244, 4.87], [1.738, 10.003, 7.494], [6.549, 2.905, 6.38], [0.13, 8.172, 5.644], [8.394, 4.481, 2.072], [6.95, 7.761, 10.883], [3.118, 4.442, 6.577], [8.976, 8.412, 8.095], [1.429, 4.723, 0.82], [10.351, 4.917, 7.992], [4.669, 5.046, 0.54], [7.623, 3.429, 9.836], [5.77, 6.264, 8.107], [10.555, 1.98, 1.599], [5.138, 10.379, 0.778], [9.674, 9.544, 2.123], [1.573, 10.156, 3.312]], "O": [[1.116, 10.24, 5.347], [1.538, 6.274, 2.228], [8.163, 1.735, 6.231], [2.677, 1.031, 10.11], [5.481, 8.328, 1.479], [9.996, 0.183, 0.648], [1.876, 8.026, 6.736], [7.736, 9.279, 1.391], [1.705, 0.794, 1.709], [6.424, 1.555, 4.039], [10.467, 7.005, 8.427], [10.601, 1.787, 5.435], [7.17, 4.188, 4.898], [0.642, 2.83, 0.026], [10.623, 2.916, 8.082], [9.761, 7.576, 1.732], [10.869, 8.604, 3.696], [5.635, 3.449, 10.484], [3.511, 5.818, 5.208], [8.918, 4.851, 9.413], [5.241, 0.818, 9.524], [6.825, 0.992, 1.091], [7.437, 7.249, 8.763], [8.971, 8.597, 10.184], [9.234, 5.556, 3.639], [1.912, 9.005, 9.265], [8.775, 3.029, 0.686], [9.389, 4.867, 6.275], [10.531, 0.384, 3.096], [4.334, 1.429, 1.145], [5.595, 1.035, 6.507], [6.655, 4.096, 8.025], [0.425, 6.355, 4.768], [9.028, 7.67, 6.102], [5.542, 6.386, 10.232], [1.344, 5.124, 7.324], [2.806, 0.881, 4.069], [8.354, 9.851, 3.742], [3.163, 3.567, 0.746], [5.691, 9.35, 5.091], [1.845, 1.197, 7.201], [6.21, 9.501, 10.105], [6.17, 6.32, 6.148], [8.232, 1.747, 9.143], [9.431, 2.896, 3.139], [7.8, 5.97, 0.774], [3.849, 5.654, 8.033], [0.949, 9.206, 1.512], [0.45, 0.364, 9.113], [3.244, 3.085, 8.701], [0.717, 5.334, 9.933], [10.542, 9.568, 7.24], [1.238, 3.234, 2.55], [6.899, 6.952, 3.717], [3.009, 8.796, 3.687], [2.963, 6.089, 0.036], [4.899, 8.082, 7.786], [6.441, 3.805, 2.163], [4.258, 2.891, 3.191], [5.242, 10.561, 2.845], [4.705, 3.478, 5.836], [3.619, 10.161, 6.514], [1.873, 3.246, 5.358], [4.489, 5.901, 2.268], [3.338, 9.631, 0.564], [7.994, 10.189, 8.087], [10.37, 5.095, 1.49]], "Ti": [[1.495, 1.456, 5.467], [10.779, 6.634, 2.943], [2.858, 2.267, 2.24], [4.221, 2.152, 10.051], [5.875, 2.01, 2.317]], "Y": [[9.621, 0.962, 7.566], [2.084, 6.764, 8.793], [5.664, 10.151, 7.905], [9.791, 6.499, 10.648], [10.75, 4.032, 4.714], [3.966, 7.937, 5.756], [8.086, 10.814, 10.394], [8.68, 1.11, 4.27], [5.18, 4.862, 4.071], [3.226, 7.698, 1.751]], "Zr": [[6.624, 8.881, 3.248], [1.38, 2.279, 9.073], [1.478, 10.378, 10.791]]}}, "run_times": ["melt and quench on the learned potential PET-MAD-S 1.6 (with VASP's single points, to correct its pressure), 6 runs (100 to 103 atoms): 4,330 to 12,809 s each on 4 vCPUs (AMD EPYC, Intel Xeon).", "r²SCAN+rVV10 relaxation in VASP, 6 runs (100 to 103 atoms): 393 to 1,565 s each on 16 vCPUs (AMD EPYC, Intel Xeon).", "r²SCAN response to a field in VASP, 4 runs (100 to 103 atoms): 869 to 2,163 s each on 16 vCPUs (AMD EPYC, Intel Xeon).", "r²SCAN+rVV10 force constants in VASP, 4 runs (100 to 103 atoms): 525 to 1,603 s each on 16 vCPUs (AMD EPYC, Intel Xeon).", "r²SCAN+rVV10 elastic constants in VASP, 6 runs (100 to 103 atoms): 641 to 1,733 s each on 16 vCPUs (AMD EPYC, Intel Xeon).", "HSE06 levels in VASP, 4 runs (100 to 103 atoms): 214 to 301 s each on 16 vCPUs (AMD EPYC, Intel Xeon).", "r²SCAN optical spectrum in VASP, 4 runs (100 to 103 atoms): 503 to 1,162 s each on 16 vCPUs (AMD EPYC, Intel Xeon)."]}